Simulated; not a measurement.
{"formula": "Be3Al2Si6O18", "space_group": "P6/mcc", "property": "the electronic and static permittivities, Born charges and optical vibrations at Γ", "method": {"name": "the dielectric response, starting from the crystal as relaxed in HSE06+D3", "program": "our DFT code", "run_in": "HSE06+D3", "as_run": ["Our DFT code calculated the response to a field and the vibrations at Γ by perturbation theory in HSE06+D3, for the relaxed crystal. The force constants come from a coarser k-mesh than usual, and are corrected by the change that r²SCAN shows between the two."], "by_quantity": ["birefringence: HSE06+D3, of the electrons alone, at long wavelengths; in size", "refractive index: HSE06+D3, of the electrons alone, at long wavelengths"], "in_general": "Perturbation theory gives the electronic permittivity and, except in most magnets, the Born charges. Where it can't take the ground state's functional, another stands in. Harmonic vibrations give the ions' part. Against measurements, r²SCAN's electronic permittivity was typically 5% off (HSE06's 2%), at worst 31% high or 66% low, and the top frequency 3%. Across 120 crystals, r²SCAN's static permittivity was typically 4% off below 20, and 21% above. Our DFT code gives the electrons' response and force constants. A repeat uses VASP. Our own scripts take slopes where runs give only forces or Berry phases, impose symmetry and sum rules, find the modes, and apply Gonze and Lee's formulas."}, "notes": ["Our DFT code calculated the response to a field and the vibrations at Γ by perturbation theory in HSE06+D3, for the relaxed crystal. The force constants come from a coarser k-mesh than usual, and are corrected by the change that r²SCAN shows between the two."], "structure": {"cell": {"a": 9.182, "c": 9.157}, "sites": [["Be", "6f", 0.5, 0, 0.25], ["Al", "4c", "1/3", "2/3", 0.25], ["Si", "12l", 0.1156, 0.3879, 0], ["O", "12l", 0.0737, 0.7639, 0], ["O", "24m", 0.1452, 0.4991, 0.1456]], "relaxed_in": "HSE06+D3", "starting_structure": "a measured one from the Crystallography Open Database"}, "values": {"electronic_permittivity": 2.39, "static_permittivity": 5.2, "refractive_index": 1.546, "birefringence": 0.003, "lowest_optical_vibration_at_Γ_in_cm⁻¹": 127, "highest_vibration_at_Γ_without_the_longitudinal_shift_in_cm⁻¹": 1280, "highest_vibration_at_Γ_with_the_longitudinal_shift_in_cm⁻¹": 1318}, "notes_on_the_results": {"notes": ["Electronic permittivity ε∞, with the ions held: 2.39 in the plane of a and b and 2.38 along c, with a mean of 2.39. Well below the gap and above the vibrations, the mean gives a refractive index of 1.546, and the birefringence is 0.003, with the lower index for a field along c.", "Born charges in e, as means over directions: Be +1.88 (principal values +1.30, +2.13 and +2.22), Al +3.03, Si +3.37 (principal values +3.05, +3.13 and +3.95), O1 −1.78 (principal values −3.22, −1.07 and −1.06), O2 −1.77 (principal values −2.39, −1.82 and −1.11).", "Static permittivity, with the ions free and the cell held: 5.12 in the plane of a and b and 5.34 along c, with a mean of 5.19. Of the 2.80 that the ions add to the mean, 0.60 comes from the vibration at 490 cm⁻¹ (kinetic energy 65% O, 17% Si and 16% Al), 0.34 from that at 521 cm⁻¹ (66% O, 21% Al and 11% Si) and 0.26 from that at 937 cm⁻¹ (57% O and 42% Si). The lowest vibration that adds 0.1 or more is at 367 cm⁻¹ (70% Al and 23% O), and adds 0.25. The polar vibrations' mean frequency, weighted by what each adds and taken over inverse squares, is 504 cm⁻¹. That leaves out those under 258 cm⁻¹, which together add only 0.06.", "Optical vibrations at Γ, without the longitudinal shift, run from 127 to 1280 cm⁻¹, and number 171. The lowest one's kinetic energy is 82% O, and the highest one's 80% O and 16% Si. With the field that a long polar wave brings, the highest frequency in any direction is 1318 cm⁻¹, and that vibration's kinetic energy is 71% O and 27% Si."]}, "run_times": {"this_calculation": ["Our DFT code, HSE06+D3 DFPT Γ-point phonons with their ground state (58 atoms, 2×2×2 k-mesh): 30 min on 32 vCPUs (AMD EPYC).", "Our DFT code, r²SCAN DFPT Γ-point phonons with their ground state, 2 runs (58 atoms): 5.6 min (2×2×2 k-mesh) and 6.7 min (3×3×3 k-mesh) on 16 vCPUs (AMD EPYC).", "Our DFT code, HSE06 single point (58 atoms, 2×2×2 k-mesh): 3.2 min on 16 vCPUs (Intel Xeon).", "Our DFT code, HSE06 DFPT permittivity and Born charges with their ground state (58 atoms, 2×2×2 k-mesh): 7.2 min on 32 vCPUs (Intel Xeon).", "Together these used 24 vCPU-hours."]}}